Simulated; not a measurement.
{"formula": "MgIrPdAl", "space_group": "F-43m", "property": "Mössbauer parameters", "of": {"nucleus": "193Ir"}, "method": {"name": "r²SCAN", "program": "dft", "known_error": "In our tests its isomer shifts missed 7 measured ones by 0.12 mm/s on average, of a range of 2.5, but none was in an alloy."}, "notes": ["The parameters are for atoms at rest. They are calculated with harder PAW data than usual. Velocities are for the γ ray of 73 keV.", "The isomer shift is against Ir metal, from the density at the nucleus by a straight line that is fitted to the measured shifts of 7 sites. So few sites make the known error itself unsure, and five of them are complex ions, which we calculated in salts of our own choice.", "The values leave out spin–orbit coupling."], "structure": {"cell": {"a": 6.112}, "sites": [["Mg", "4a", 0, 0, 0], ["Ir", "4c", 0.25, 0.25, 0.25], ["Pd", "4d", 0.75, 0.75, 0.75], ["Al", "4b", 0.5, 0.5, 0.5]], "relaxed_in": "r²SCAN", "starting_structure": "a calculated one from the Alexandria database"}, "values": {"sites": {"Ir": {"isomer_shift_mm_per_s": -0.12, "quadrupole_splitting_mm_per_s": 0}}}, "ground_state": {"method": "r²SCAN", "program": "dft", "energy_above_hull_meV_per_atom": 87, "magnetic_order": "none"}, "notes_on_the_results": {"notes": ["By Löwdin's projections, Ir's d orbitals hold 8.46 electrons. These counts move charge from anions to cations, so they compare only between sites with like neighbours, and to about 0.03 electron."]}, "run_times": {"this_property": ["r²SCAN single point with electric field gradients, 2 runs (4 atoms, 800 eV cutoff): 39 s (19×19×19 k-mesh) and 73 s (26×26×26 k-mesh) on 4 vCPUs (AMD EPYC).", "r²SCAN single point (4 atoms, 15×15×15 k-mesh): 10 s on 4 vCPUs (AMD EPYC).", "Together these used 8.1 vCPU-minutes."]}}